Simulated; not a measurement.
{"formula": "SrBi2O4", "space_group": "R-3m", "property": "refractive index and optical absorption", "method": {"name": "r²SCAN+rVV10 by independent particles, moved to HSE06's gap, without excitons, local fields, phonons or spin–orbit coupling", "program": "dft", "known_error": "In our tests on 54 crystals with direct gaps over 1.2 eV, it missed the refractive index measured below the gap by 3% on average, while Abbe numbers were about a quarter too high, and absorption near the edge was often only half the measured."}, "notes": ["Local fields would lower the index and the absorption most for light polarised perpendicular to its layers. In our tests on four layered semiconductors, that index less the one within the layers was 0.2 to 0.6 too high, so a large birefringence may be half the real one, and a small one many times too small or of the wrong sign. If p, d or f levels of Bi form a band edge, spin–orbit coupling mixes them, which can brighten a weak or forbidden transition, though not one that parity forbids.", "The onsets share the error of HSE06's gap. In our tests on 150 semiconductors to which it gave 1 to 4 eV, HSE06 missed the measured gap by 0.3 eV on average, and was up to about 1 eV too narrow in ionic ones.", "Coordinates of k are in the reciprocal axes of the conventional cell.", "The remaining notes are on the crystal's structure and ground state.", "Without spin–orbit coupling, a wide gap in r²SCAN+rVV10 of an oxide of Bi is typically within about 10% of the measured edge of absorption."], "caution": "Some of these results are doubtful; see the notes after them.", "values": {"refractive_index_at_long_wavelengths": 2.14, "electronic_permittivity": 4.57, "refractive_index_at_589_nm": 2.24, "refractive_index_at_589_nm_by_polarisation": {"across c": 2.29, "along c": 2.12}, "birefringence_at_long_wavelengths": 0.13, "birefringence_at_589_nm": 0.167, "abbe_number": 15, "onset_of_direct_absorption_at_1_per_μm_eV": 3.63, "onset_above_band_gap_eV": 0.44, "onset_of_direct_absorption_at_10_per_μm_eV": 3.66, "direct_absorption_at_589_nm_per_μm": 0, "efficiency_of_an_ideal_solar_cell_0.5_μm_thick_by_direct_absorption_percent": 0.7}, "structure": {"cell": {"a": 3.966, "c": 29.431}, "sites": [["Sr", "3a", 0, 0, 0], ["Bi", "6c", 0, 0, 0.2275], ["O", "6c", 0, 0, 0.1041], ["O", "6c", 0, 0, 0.2957]], "relaxed_in": "r²SCAN+rVV10", "starting_structure": "a calculated one from the Alexandria database"}, "ground_state": {"method": "r²SCAN+rVV10", "program": "dft", "energy_above_hull_meV_per_atom": 72, "magnetic_order": "none"}, "notes_on_the_results": {"notes": ["Every transition is moved up by 0.79 eV, which makes the least direct gap 3.63 eV, as in HSE06. The band gap in HSE06 is 3.19 eV, and without phonons nothing is absorbed between the two.", "The transition across r²SCAN+rVV10's least direct gap, at the zone-boundary point k = (0.5, 0, 0.5), is weak: its Kane energy 2|p|²/m is 0.66 eV, as a mean over polarisations (0.64 across c and 0.68 along c). The first transition at that point whose mean Kane energy is 1 eV or more lies 1.85 eV higher. But absorption is strong just above that gap, so the transition across the least direct gap doesn't describe the edge.", "Up to 11 eV, the mean ε₂, smoothed, has 6 peaks, of which the lowest in energy and the most prominent are 3.1 at 4.1 eV, 6.3 at 5.0 eV, 5.0 at 6.3 eV and 6.4 at 8.5 eV.", "Sunlight (AM1.5G) offers 1.1 mA/cm² above the band gap of 3.19 eV, of which a film 500 nm thick on a mirror, with no reflection at its front, absorbs 0.3. With only the radiative loss of a perfect absorber with that gap, a film's efficiency would be 0.7%. That counts only direct absorption. With so indirect a gap a real film also absorbs with a phonon's help, as silicon does, and could be far more efficient.", "Spin–orbit coupling, which is left out, narrows the band gap by 0.11 eV, but hardly changes the least direct one.", "The remaining notes are on the crystal's structure and ground state.", "The crystal lies 72 meV per atom above another structure of this formula, one from the Materials Project in space group C2/m."]}, "run_times": {"this_property": ["HSE06 single point with band energies (7 atoms, 100 k-points, bands at 2 k-points): 23 s on 16 vCPUs (AMD EPYC).", "r²SCAN+rVV10 single point with independent-particle optics, 2 runs (7 atoms, 121 k-points): 9 s (1 k-point for the optics, 19 empty bands) and 82 s (32 empty bands) on 4 vCPUs (AMD EPYC).", "Together these used 12 vCPU-minutes."]}}